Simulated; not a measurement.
{"material": "amorphous SiO₂/largely crystalline HfO₂ with an oxide layer of 75% V and 25% Sr", "family": "dipole layers between amorphous silica and largely crystalline hafnia", "design": {"dopant": "V", "codopant": "Sr", "share": 25}, "added_cations_1e14_per_cm2": {"Sr": 1.81, "V": 5.44}, "method": "Learned potentials made this structure. NEP89 quenched the two films, and PET-MAD relaxed them, and then, with every mass set to 25 u, melted the middle of the stack at 5000 K, held it at 3200 K for 4.5 ps, cooled it to 1400 K in 9 ps and then to 100 K, and relaxed it. r²SCAN at 500 eV (PAW, Γ point, dipole correction) then relaxed it for up to 12 steps, towards 0.12 eV/Å. Atoms tagged 0 stayed where the potentials put them, and those tagged 2 moved as one body. The undoped stacks' and crystalline oxides' values were calculated beforehand in the DFT code, with the same PAW files. A threshold shift is the vacuum step of a blank, which is the same stack with a layer of HfO₂, less this stack's.", "check_against_measurements": "This method missed its check: for six elements, differences between mean shifts were 0.32 V off, where 0.25 was allowed and predicting no change gives 0.44. That supports a large change's direction, and not its size. The other quantities are unchecked. Measured with Sr alone, in other stacks: the most negative of five caps of unknown dose (Kirsch et al., Applied Physics Letters, 2008), whose shifts were 0.25 to 0.6 V in size (Sivasubramani et al., VLSI Symposium 2007). No measured shift was compared for V.", "limits": "There is no silicon channel, gate metal or fixed charge, and the layer was put at the interface by hand. The potentials have no explicit long-range electrostatics. PET-MAD's energies favour large dipoles more than r²SCAN's do, so it probably exaggerates differences between layers. The slab's free faces can set its gap. The melt's height is fixed by an assumed volume for each oxide, which the added thickness mostly repeats.", "note": "This is one small glass. Its step scatters from glass to glass by 0.6 to 1.2 V, depending on the layer, so only the mean of many is a prediction. A state's shares are as the DFT code divides it among the atoms, and another division would give other shares.", "zero_of_the_shifts": "The blank only adds HfO₂ to HfO₂, which should shift nothing, yet its vacuum step lies 0.26 ± 0.05 V from that of the stack with no layer, for an unknown cause. So the zero of these shifts is unsure by about that much, and those from the blank were mostly more negative than the measured ones.", "threshold_shift_of_all_cells_V": {"mean": -0.378, "standard_error": 0.071, "cells": 126, "mean_from_the_stack_with_no_layer": -0.111}, "r2SCAN": {"vacuum_step_hafnia_less_silica_eV": -1.371, "slab_gap_eV": 2.471, "highest_filled_state_shares": {"O": 0.95, "Si": 0.0, "Hf": 0.05, "Sr": 0.0, "V": 0.0}, "lowest_empty_state_shares": {"O": 0.25, "Si": 0.0, "Hf": 0.01, "Sr": 0.0, "V": 0.74}, "threshold_shift_V": 0.019, "largest_force_left_eV_per_angstrom": 0.098, "dopants": {"Sr": {"effective_coordination_number": 5.22, "oxygen_bond_angstrom": 2.511, "share_of_its_oxygens_on_Si": 0.09, "share_of_its_oxygens_on_Hf": 0.55}, "V": {"effective_coordination_number": 3.95, "oxygen_bond_angstrom": 1.728, "share_of_its_oxygens_on_Si": 0.05, "share_of_its_oxygens_on_Hf": 0.64}}, "Si_O_Si_bridges": 48, "oxygens_on_one_Si": 1, "O_O_bonds": 0}, "structure_from_the_learned_potentials": {"cell_angstrom": [10.5, 10.5, 30.0], "elements": "O O O O Si O O Si O Si O Si O O O O O Si Si O O Si Si Si O Si O O O Si O O O Si Si O O O Si O Si O O Si O Si O O Si O O O O O Si O O O O O O Si O Si Si O O O Si O O Si O O Hf O O O O O Hf O Hf Hf O O O Hf Hf O Hf Hf O O Hf Hf O O O O O O O O O Hf O O Hf Hf O O O O O O O Hf O O O Hf Hf Hf O Hf Hf O O O Hf O O O Hf O O O Hf O Hf O Hf O O O Sr V O O O V Sr O O O O O V O V V O O O O O O V", "tags": "1110101011001110101010100111111101010000011100000000000110011100111100011122121222121121222221111111221212212122121121211121112222122112211121221111111111111111111111111", "positions_angstrom": [[2.979, 8.578, 9.707], [7.762, 8.385, 9.767], [9.881, 2.485, 12.185], [5.884, 2.443, 5.702], [0.752, 1.782, 11.69], [0.564, 1.267, 5.617], [7.292, 1.754, 12.149], [8.22, 1.629, 8.502], [8.704, 6.013, 9.636], [3.663, 5.369, 10.688], [4.979, 0.571, 7.468], [3.121, 4.092, 7.885], [6.555, 9.55, 11.794], [0.506, 9.387, 9.938], [0.967, 8.042, 12.154], [8.508, 2.124, 5.462], [9.14, 9.313, 11.835], [9.2, 8.319, 6.079], [1.463, 8.312, 9.191], [8.0, 7.351, 5.473], [5.802, 0.799, 10.145], [5.835, 0.018, 8.721], [7.765, 8.571, 11.376], [1.862, 1.843, 8.979], [3.276, 1.653, 5.833], [4.346, 7.837, 9.25], [8.523, 2.173, 9.963], [3.115, 4.965, 9.239], [10.239, 5.721, 11.778], [1.035, 6.598, 11.387], [8.057, 4.286, 11.578], [2.481, 5.893, 11.738], [7.012, 6.582, 7.75], [8.682, 5.751, 11.249], [3.934, 6.487, 6.372], [1.013, 6.86, 9.788], [9.583, 1.3, 7.699], [5.411, 6.386, 5.678], [4.66, 1.943, 6.652], [0.157, 7.94, 5.43], [6.974, 6.236, 6.149], [0.808, 0.236, 12.197], [3.225, 1.934, 9.882], [8.418, 2.69, 11.479], [1.915, 0.639, 7.888], [9.534, 1.0, 6.095], [1.792, 3.168, 8.017], [2.84, 7.321, 5.513], [8.152, 7.243, 8.711], [7.395, 0.229, 8.314], [2.162, 9.77, 5.627], [4.149, 7.168, 7.814], [7.429, 4.682, 5.831], [3.195, 5.057, 6.597], [1.643, 8.293, 6.01], [4.609, 1.456, 12.138], [4.65, 6.658, 10.388], [9.048, 9.944, 5.828], [7.467, 2.858, 7.744], [7.857, 7.009, 11.928], [4.223, 3.999, 11.369], [6.063, 0.682, 11.824], [4.41, 3.12, 7.741], [1.981, 0.748, 6.242], [3.6, 2.452, 11.389], [0.681, 1.78, 10.06], [5.43, 8.981, 8.998], [2.133, 2.522, 12.142], [7.337, 3.072, 6.136], [9.196, 7.953, 7.682], [1.437, 8.235, 7.607], [0.224, 9.381, 11.553], [3.798, 3.294, 20.908], [7.298, 4.84, 16.882], [2.11, 0.496, 24.142], [0.358, 6.895, 24.566], [7.394, 5.698, 20.128], [2.113, 9.743, 22.558], [7.361, 8.495, 20.945], [5.611, 9.75, 22.554], [9.109, 0.498, 24.14], [5.61, 7.223, 22.755], [9.119, 4.773, 20.53], [5.61, 0.5, 24.139], [1.41, 2.272, 14.988], [3.456, 2.156, 17.143], [5.61, 1.973, 22.749], [5.554, 9.384, 20.374], [7.361, 8.337, 23.038], [7.361, 4.455, 24.511], [5.61, 5.75, 24.143], [0.362, 3.083, 23.04], [3.861, 4.454, 24.515], [3.785, 1.045, 14.686], [9.305, 4.362, 16.933], [2.174, 4.925, 20.439], [5.62, 2.85, 19.135], [7.444, 3.243, 20.933], [1.863, 1.199, 19.887], [3.765, 8.575, 20.998], [0.36, 4.453, 24.511], [9.111, 7.218, 22.745], [0.25, 5.983, 20.332], [7.363, 6.897, 24.565], [9.414, 1.045, 19.709], [7.361, 3.087, 23.037], [2.11, 7.216, 22.752], [4.57, 8.67, 14.189], [3.859, 8.335, 23.042], [8.956, 9.669, 20.354], [7.361, 9.705, 24.513], [0.359, 9.702, 24.509], [0.304, 3.382, 20.871], [2.11, 1.966, 22.75], [7.628, 1.909, 17.217], [3.619, 3.893, 14.972], [3.858, 6.896, 24.57], [0.473, 7.416, 18.77], [9.111, 1.969, 22.75], [0.07, 2.836, 17.013], [4.026, 5.786, 20.574], [2.277, 9.832, 20.444], [3.86, 3.086, 23.04], [7.234, 1.275, 15.399], [2.086, 3.596, 18.939], [3.668, 2.172, 19.194], [2.11, 5.746, 24.143], [5.61, 4.501, 22.556], [3.86, 1.646, 24.566], [3.862, 9.704, 24.515], [5.655, 4.581, 20.362], [7.359, 1.647, 24.564], [9.108, 9.746, 22.555], [9.231, 8.505, 18.796], [7.507, 2.019, 19.18], [9.111, 4.495, 22.554], [0.36, 1.644, 24.569], [3.885, 6.853, 16.888], [0.399, 2.281, 19.009], [5.249, 5.404, 18.454], [9.11, 5.749, 24.137], [6.024, 10.255, 16.17], [0.361, 8.332, 23.037], [2.112, 4.495, 22.559], [6.498, 3.026, 14.85], [0.868, 10.205, 15.263], [7.353, 7.064, 18.096], [3.124, 2.42, 15.484], [0.981, 7.906, 16.708], [0.403, 8.825, 20.82], [1.818, 9.086, 18.666], [7.118, 4.617, 15.157], [3.882, 6.344, 14.509], [7.039, 0.171, 19.747], [2.324, 6.437, 18.947], [6.094, 0.361, 13.783], [0.727, 0.585, 17.457], [9.056, 3.567, 18.884], [0.282, 1.21, 15.794], [5.222, 8.057, 18.884], [4.887, 10.123, 14.861], [4.119, 6.68, 18.497], [8.838, 4.575, 14.932], [9.204, 1.2, 15.086], [3.215, 9.554, 16.341], [6.24, 5.846, 14.504], [9.812, 6.025, 17.755], [4.19, 0.316, 19.827], [1.662, 9.45, 16.823]]}, "structure_after_r2SCAN": {"cell_angstrom": [10.5, 10.5, 30.0], "elements": "O O O O Si O O Si O Si O Si O O O O O Si Si O O Si Si Si O Si O O O Si O O O Si Si O O O Si O Si O O Si O Si O O Si O O O O O Si O O O O O O Si O Si Si O O O Si O O Si O O Hf O O O O O Hf O Hf Hf O O O Hf Hf O Hf Hf O O Hf Hf O O O O O O O O O Hf O O Hf Hf O O O O O O O Hf O O O Hf Hf Hf O Hf Hf O O O Hf O O O Hf O O O Hf O Hf O Hf O O O Sr V O O O V Sr O O O O O V O V V O O O O O O V", "tags": "1110101011001110101010100111111101010000011100000000000110011100111100011122121222121121222221111111221212212122121121211121112222122112211121221111111111111111111111111", "positions_angstrom": [[2.96, 8.562, 9.719], [7.75, 8.378, 9.769], [9.829, 2.44, 12.184], [5.884, 2.443, 5.702], [0.714, 1.772, 11.678], [0.564, 1.267, 5.617], [7.213, 1.746, 12.199], [8.22, 1.629, 8.502], [8.694, 6.008, 9.635], [3.651, 5.379, 10.683], [4.979, 0.571, 7.468], [3.121, 4.092, 7.885], [6.542, 9.543, 11.792], [0.486, 9.379, 9.933], [0.943, 8.024, 12.143], [8.508, 2.124, 5.462], [9.126, 9.296, 11.835], [9.2, 8.319, 6.079], [1.447, 8.311, 9.186], [8.0, 7.351, 5.473], [5.781, 0.791, 10.143], [5.835, 0.018, 8.721], [7.748, 8.557, 11.378], [1.862, 1.843, 8.979], [3.276, 1.653, 5.833], [4.334, 7.839, 9.25], [8.472, 2.125, 9.989], [3.102, 4.97, 9.236], [10.208, 5.704, 11.77], [0.988, 6.588, 11.349], [8.024, 4.261, 11.556], [2.435, 5.892, 11.712], [7.012, 6.582, 7.75], [8.646, 5.729, 11.242], [3.934, 6.487, 6.372], [0.972, 6.856, 9.759], [9.583, 1.3, 7.699], [5.411, 6.386, 5.678], [4.66, 1.943, 6.652], [0.157, 7.94, 5.43], [6.974, 6.236, 6.149], [0.805, 0.226, 12.182], [3.209, 1.952, 9.88], [8.359, 2.657, 11.5], [1.915, 0.639, 7.888], [9.534, 1.0, 6.095], [1.792, 3.168, 8.017], [2.84, 7.321, 5.513], [8.152, 7.243, 8.711], [7.395, 0.229, 8.314], [2.162, 9.77, 5.627], [4.149, 7.168, 7.814], [7.429, 4.682, 5.831], [3.195, 5.057, 6.597], [1.643, 8.293, 6.01], [4.538, 1.457, 12.089], [4.638, 6.663, 10.387], [9.048, 9.944, 5.828], [7.467, 2.858, 7.744], [7.835, 6.991, 11.925], [4.19, 4.011, 11.372], [5.992, 0.662, 11.817], [4.41, 3.12, 7.741], [1.981, 0.748, 6.242], [3.547, 2.483, 11.384], [0.667, 1.778, 10.048], [5.415, 8.985, 9.001], [2.077, 2.548, 12.135], [7.337, 3.072, 6.136], [9.196, 7.953, 7.682], [1.437, 8.235, 7.607], [0.205, 9.374, 11.546], [2.965, 3.33, 20.793], [6.392, 4.976, 16.582], [1.251, 0.561, 24.029], [-0.501, 6.96, 24.453], [6.552, 5.731, 20.023], [1.254, 9.808, 22.445], [6.509, 8.565, 20.828], [4.752, 9.815, 22.442], [8.25, 0.563, 24.027], [4.751, 7.288, 22.642], [8.287, 4.835, 20.428], [4.751, 0.565, 24.026], [0.862, 2.355, 14.909], [2.774, 2.203, 17.013], [4.751, 2.038, 22.636], [4.7, 9.43, 20.244], [6.502, 8.402, 22.925], [6.502, 4.52, 24.398], [4.751, 5.815, 24.03], [-0.497, 3.148, 22.927], [3.002, 4.519, 24.402], [3.306, 1.052, 14.552], [8.372, 4.284, 16.816], [1.323, 4.952, 20.309], [4.798, 2.87, 19.026], [6.608, 3.268, 20.811], [1.024, 1.24, 19.797], [2.91, 8.622, 20.88], [-0.499, 4.518, 24.398], [8.252, 7.283, 22.632], [-0.591, 6.023, 20.179], [6.504, 6.962, 24.452], [8.581, 1.072, 19.565], [6.502, 3.152, 22.924], [1.251, 7.281, 22.639], [4.057, 8.71, 14.244], [3.0, 8.4, 22.929], [8.121, 9.693, 20.226], [6.502, 9.77, 24.4], [-0.5, 9.767, 24.396], [-0.519, 3.437, 20.761], [1.251, 2.031, 22.638], [6.986, 2.242, 17.083], [3.056, 3.948, 14.896], [2.999, 6.961, 24.457], [-0.388, 7.382, 18.533], [8.252, 2.034, 22.638], [-0.689, 2.907, 16.889], [3.172, 5.819, 20.433], [1.403, 9.86, 20.333], [3.001, 3.151, 22.927], [6.661, 1.436, 15.299], [1.276, 3.612, 18.814], [2.844, 2.194, 19.096], [1.251, 5.811, 24.031], [4.751, 4.566, 22.444], [3.001, 1.711, 24.453], [3.003, 9.769, 24.402], [4.808, 4.614, 20.248], [6.5, 1.712, 24.451], [8.249, 9.811, 22.442], [8.401, 8.51, 18.673], [6.691, 2.075, 19.082], [8.252, 4.56, 22.441], [-0.499, 1.709, 24.456], [3.085, 6.845, 16.784], [-0.421, 2.329, 18.906], [4.45, 5.434, 18.357], [8.251, 5.814, 24.025], [5.43, 10.469, 16.129], [-0.498, 8.397, 22.924], [1.254, 4.56, 22.446], [5.724, 3.028, 14.647], [0.226, 10.296, 15.155], [6.503, 7.082, 17.958], [2.572, 2.46, 15.349], [0.161, 7.918, 16.554], [-0.473, 8.909, 20.76], [0.902, 9.087, 18.578], [6.332, 4.649, 14.878], [3.163, 6.429, 14.382], [6.192, 0.208, 19.548], [1.476, 6.428, 18.785], [5.792, 0.298, 13.705], [0.008, 0.656, 17.356], [8.255, 3.612, 18.813], [-0.324, 1.319, 15.711], [4.387, 8.082, 18.771], [4.456, 10.217, 14.719], [3.282, 6.694, 18.4], [8.058, 4.495, 14.767], [8.612, 1.313, 14.995], [2.438, 9.519, 16.389], [5.509, 5.83, 14.079], [8.912, 5.99, 17.577], [3.332, 0.339, 19.695], [0.872, 9.47, 16.725]]}, "run_times": ["melt and quench of 2 cells with the learned potential PET-MAD, 64 runs (169 atoms): 2,301 to 7,429 s each on 4 vCPUs (AMD EPYC, Intel Xeon).", "r²SCAN relaxation, 128 runs (169 atoms): 111 to 795 s each on 16 vCPUs (AMD EPYC, Intel Xeon).", "HSE06 single point, 4 runs (169 atoms): 723 to 1,147 s each on 16 vCPUs (AMD EPYC, Intel Xeon)."]}